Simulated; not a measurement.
{"formula": "Ti2BrCl3", "space_group": "Pmn2_1", "property": "relaxed structure and formation energy", "method": {"name": "r²SCAN+U+rVV10 (U = 1.4 eV on Ti)", "program": "dft", "known_error": "On oxides and halides with a U in our tests, it missed measured formation enthalpies by 0.03 eV per atom and volumes by 2% on average. Its competing phases and elements may have used any of our builds. Put on one zero, their energies agreed within 0.13 meV per atom in nine of ten, but about one magnetic run in fifty ended in another state."}, "notes": ["A learned potential took the relaxation's first steps, and DFT finished it. No distortion of lower symmetry was looked for, except any that an order of spins or orbitals brings, so the crystal may be unstable against one.", "The hull is built from a list of measured and predicted phases of these elements, in the same method. Most of those were relaxed by a learned potential and then loosely by DFT, which in a few left the potential's cell as it was.", "The energies of the metals with a U, and of O₂, F₂ and Cl₂, each have a shift that is fitted to measured formation enthalpies.", "A label such as Ti1 counts that element's sites, in the structure's order.", "The formation energy is relative to Ti's fitted energy, solid Br₂ and Cl₂'s fitted energy.", "Our list of phases has no other structure of this formula, so none was compared.", "In our tests on five chlorides and bromides, the gap in r²SCAN with a U was up to 1.5 eV too narrow.", "r²SCAN+U+rVV10 can choose the wrong magnetic order, or give one to a crystal that really has none."], "caution": "Some of these results are doubtful; see the notes after them.", "values": {"formation_energy_eV_per_atom": -1.773, "energy_above_hull_meV_per_atom": 4, "band_gap_eV": 2.07, "gap_is_direct": false, "least_direct_gap_eV": 2.24, "density_g_per_cm3": 3.22, "volume_Å3_per_atom": 24.22, "magnetic_order": "ferrimagnetic", "kind_of_order_is_decided_in_this_method": true, "net_moment_μB_per_formula_unit": 0.0, "dimensions_of_bonding": 2, "is_polar": true, "nearest_neighbours_Å": {"Ti–Cl": 2.55, "Ti–Br": 2.69}, "neighbours": {"Ti1": "5 Cl (2 at 2.56 and 3 at 2.57 Å) and 1 Br at 2.70 Å [TiCl₅Br octahedron, angles 85 to 95°]", "Ti2": "4 Cl (2 at 2.55, 1 at 2.56 and 1 at 2.57 Å) and 2 Br at 2.69 Å [TiCl₄Br₂ octahedron, angles 87 to 95°]", "Br": "3 Ti (2 at 2.69 and 1 at 2.70 Å)", "Cl1": "3 Ti at 2.56 Å", "Cl2": "3 Ti (2 at 2.55 and 1 at 2.57 Å)", "Cl3": "3 Ti at 2.57 Å"}, "shortest_distances_of_other_pairs_Å": {"Ti–Ti": 3.72}, "lowest_mixture_of_other_formulas": [{"formula": "TiCl2", "space_group": "P-3m1", "share_of_atoms": 0.75, "formation_energy_eV_per_atom": -1.881, "structure_is_from": "the Materials Project"}, {"formula": "TiBr2", "space_group": "P-3m1", "share_of_atoms": 0.25, "formation_energy_eV_per_atom": -1.465, "structure_is_from": "the Materials Project"}], "energy_above_that_mixture_meV_per_atom": 4}, "structure": {"cell": {"a": 3.768, "b": 6.473, "c": 11.919}, "sites": [["Ti", "2a", 0, -0.0852, -0.0009], ["Ti", "2a", 0, 0.5805, 0.5], ["Br", "2a", 0, 0.2531, 0.8666], ["Cl", "2a", 0, 0.2478, 0.3832], ["Cl", "2a", 0, 0.5802, 0.1153], ["Cl", "2a", 0, 0.9176, 0.6138]], "relaxed_in": "r²SCAN+U+rVV10 (U = 1.4 eV on Ti)", "before_relaxation": {"source": "a calculated one from the Open Quantum Materials Database", "space_group": "Pmn2_1", "cell": {"a": 3.278, "b": 5.93, "c": 13.53}, "sites": [["Ti", "2a", 0, 0.0016, 0], ["Ti", "2a", 0, 0.6076, 0.496], ["Br", "2a", 0, 0.2834, 0.8562], ["Cl", "2a", 0, 0.2195, 0.4007], ["Cl", "2a", 0, 0.612, 0.0978], ["Cl", "2a", 0, 0.8899, 0.6273]]}}, "notes_on_the_results": {"notes": ["The crystal's relaxation moved far from the starting structure.", "Through its 1 Br and 5 Cl, Ti1 shares edges with 6 Ti. Through its 2 Br and 4 Cl, Ti2 shares edges with 6 Ti.", "The strongest bonds, judged by their lengths, form layers, and the shortest contact between those is Br–Cl at 3.70 Å.", "Its opposed Ti moments are equal, as in an antiferromagnet, and it counts as ferrimagnetic only because no symmetry relates their sites.", "Occupations of the d shells' natural orbitals, out of 1 for each spin, with U = 1.4 eV on Ti: Ti1, majority 0.98, 0.97, 0.14 × 2, 0.05 and minority 0.13 × 2, 0.04 × 2, 0.03; Ti2, majority 0.98, 0.97, 0.15, 0.14, 0.05 and minority 0.13, 0.12, 0.05, 0.04, 0.03.", "The electrons with a U may settle in several states, and this is the lowest that a search found in this cell.", "The band gap is indirect, from the zone-boundary point k = (0.5, 0, 0.5) to Γ. Both edges of the gap belong to the spin of the negative moments. The least direct gap within one spin lies at a point near k = (0.33, 0.47, 0). Here k is in the reciprocal axes of the conventional cell."]}, "run_times": {"relaxation_and_ground_state": ["The learned potential PET-MAD, first guess at the structure, which DFT may not use (12 atoms): 16 s on 4 vCPUs (Intel Xeon).", "r²SCAN+U+rVV10 single point, 13 runs (spin-polarised): from 49 s (12 atoms, 24 k-points, light settings) to 2.0 min (24 atoms, 16 k-points, light settings) on 4 vCPUs (AMD EPYC), summing to 16 min.", "r²SCAN+U+rVV10 single point, 10 runs (spin-polarised): from 30 s (24 atoms, 18 k-points, light settings) to 3.7 min (24 atoms, 60 k-points) on 16 vCPUs (AMD EPYC), summing to 9.7 min.", "r²SCAN+U+rVV10 search for the lowest filling of the orbitals, 2 runs (12 atoms, spin-polarised, light settings): 30 s (8 k-points) and 10 min (18 k-points) on 4 vCPUs (AMD EPYC).", "r²SCAN+U+rVV10 single point, 5 runs (12 atoms): from 13 s (30 k-points, light settings) to 31 s (36 k-points, spin-polarised) on 4 vCPUs (AMD EPYC), summing to 1.9 min.", "r²SCAN+U+rVV10 single point, 6 runs (spin-polarised, light settings): from 9 s (12 atoms, 108 k-points) to 34 s (24 atoms, 75 k-points) on 16 vCPUs (AMD EPYC), summing to 93 s.", "r²SCAN+U+rVV10 relaxation, 4 runs (spin-polarised): from 60 s (12 atoms, 80 k-points, 10 steps) to 2.5 min (24 atoms, 60 k-points, 11 steps) on 16 vCPUs (AMD EPYC), summing to 5.9 min.", "r²SCAN+U+rVV10 relaxation, 5 runs (spin-polarised): from 1.8 min (12 atoms, 120 k-points, 2 steps) to 6.3 min (24 atoms, 15 k-points, 8 steps) on 16 vCPUs (AMD EPYC), summing to 19 min.", "r²SCAN+U+rVV10 single point with band energies, 2 runs (12 atoms, 120 k-points, spin-polarised): 18 s (bands at 25 k-points) and 29 s (bands at 67 k-points) on 16 vCPUs (AMD EPYC).", "Together these used 12 vCPU-hours."]}}